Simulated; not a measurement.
{"series": "Ions by the loss of X from Ir(CO)3X, in the gas", "what_changes": "the ligand X", "about": "These values are gathered from the members' own records, and the series may have further members that aren't given here. A pair of members is compared in the methods that have both. The methods disagree on it if two put it in opposite orders, each by more than any stated margin, and it's otherwise too close to tell if one is within that margin. Signs are counted likewise. A percentage is null where the mean size is within the margin. Agreement between methods doesn't show that they're right.", "quantities": [{"quantity": "the threshold at 0 K of dissociative attachment, with the electron on what is lost, in eV", "methods_and_checks": ["A threshold is the least energy that an electron has to bring for the parts at rest, with no barrier or resonance calculated, and a negative one means that the step gives out energy. Single points in PySCF, in a triple-zeta basis with diffuse functions (quadruple zeta for CCSD(T)), on ωB97X-D3(BJ) structures, with a shared spin–orbit shift and, unless the value is vertical, zero-point energy. A member may never have been made. Each ion has the lowest form that any start reached. Other isomers weren't searched for, and may lie lower. Thresholds of attachment aren't checked against measurements."], "members": [{"member": "e⁻ + Ir(allyl)(CO)3 → Ir(CO)3 + allyl⁻ (X = allyl, allyl)", "ωB97M-V": 2.42, "PBE0-D3(BJ)": 2.39, "r²SCAN-D4": 2.29, "B2GP-PLYP-D3(BJ)": 2.59}, {"member": "e⁻ + IrH(CO)3 → Ir(CO)3 + H⁻ (X = H)", "ωB97M-V": 2.65, "PBE0-D3(BJ)": 2.66, "r²SCAN-D4": 2.57, "B2GP-PLYP-D3(BJ)": 2.79, "CCSD(T)": 2.68}, {"member": "e⁻ + IrMe(CO)3 → Ir(CO)3 + CH3⁻ (X = Me)", "ωB97M-V": 2.81, "PBE0-D3(BJ)": 2.81, "r²SCAN-D4": 2.69, "B2GP-PLYP-D3(BJ)": 2.88, "CCSD(T)": 2.81}, {"member": "e⁻ + Ir(SiH3)(CO)3 → Ir(CO)3 + SiH3⁻ (X = SiH3, silyl)", "ωB97M-V": 1.79, "PBE0-D3(BJ)": 1.76, "r²SCAN-D4": 1.68, "B2GP-PLYP-D3(BJ)": 2.0, "CCSD(T)": 1.82}, {"member": "e⁻ + IrF(CO)3 → Ir(CO)3 + F⁻ (X = F)", "ωB97M-V": 1.39, "PBE0-D3(BJ)": 1.31, "r²SCAN-D4": 1.38, "B2GP-PLYP-D3(BJ)": 1.28, "CCSD(T)": 1.38}, {"member": "e⁻ + IrCl(CO)3 → Ir(CO)3 + Cl⁻ (X = Cl)", "ωB97M-V": 0.46, "PBE0-D3(BJ)": 0.41, "r²SCAN-D4": 0.34, "B2GP-PLYP-D3(BJ)": 0.47, "CCSD(T)": 0.49}, {"member": "e⁻ + IrBr(CO)3 → Ir(CO)3 + Br⁻ (X = Br)", "ωB97M-V": 0.25, "PBE0-D3(BJ)": 0.21, "r²SCAN-D4": 0.13, "B2GP-PLYP-D3(BJ)": 0.31, "CCSD(T)": 0.28}, {"member": "e⁻ + IrI(CO)3 → Ir(CO)3 + I⁻ (X = I)", "ωB97M-V": 0.04, "PBE0-D3(BJ)": 0.03, "r²SCAN-D4": -0.09, "B2GP-PLYP-D3(BJ)": 0.18, "CCSD(T)": 0.07}], "agreement": {"margin": 0.05, "all methods": {"on_each_member's_sign": {"agree": 7, "disagree": 1}, "on_each_pair's_order": {"agree": 28, "disagree": 0}}, "PBE0-D3(BJ) against ωB97M-V": {"on_each_member's_sign": {"agree": 7, "disagree": 0, "too_close_to_tell": 1}, "on_each_pair's_order": {"agree": 28, "disagree": 0}, "mean_difference": -0.0287, "mean_absolute_difference_as_percent_of_the_mean_size": 2.1, "mean_absolute_difference_in_changes_between_members_as_percent_of_their_mean_size": 2.6}, "r²SCAN-D4 against ωB97M-V": {"on_each_member's_sign": {"agree": 7, "disagree": 0, "too_close_to_tell": 1}, "on_each_pair's_order": {"agree": 28, "disagree": 0}, "mean_difference": -0.103, "mean_absolute_difference_as_percent_of_the_mean_size": 6.9, "mean_absolute_difference_in_changes_between_members_as_percent_of_their_mean_size": 3.0}, "B2GP-PLYP-D3(BJ) against ωB97M-V": {"on_each_member's_sign": {"agree": 7, "disagree": 0, "too_close_to_tell": 1}, "on_each_pair's_order": {"agree": 28, "disagree": 0}, "mean_difference": 0.0862, "mean_absolute_difference_as_percent_of_the_mean_size": 7.7, "mean_absolute_difference_in_changes_between_members_as_percent_of_their_mean_size": 8.9}, "CCSD(T) against ωB97M-V": {"on_each_member's_sign": {"agree": 6, "disagree": 0, "too_close_to_tell": 1}, "on_each_pair's_order": {"agree": 21, "disagree": 0}, "mean_difference": 0.02, "mean_absolute_difference_as_percent_of_the_mean_size": 1.7, "mean_absolute_difference_in_changes_between_members_as_percent_of_their_mean_size": 1.2}}}, {"quantity": "the threshold at 0 K of dissociative ionisation, in eV", "methods_and_checks": ["A threshold is the least energy that an electron has to bring for the parts at rest, with no barrier or resonance calculated, and a negative one means that the step gives out energy. Single points in PySCF, in a triple-zeta basis with diffuse functions (quadruple zeta for CCSD(T)), on ωB97X-D3(BJ) structures, with a shared spin–orbit shift and, unless the value is vertical, zero-point energy. A member may never have been made. Each ion has the lowest form that any start reached. Other isomers weren't searched for, and may lie lower. The check that follows covers only the members that are marked as within it. On 16 measured thresholds of dissociative ionisation (of halomethanes, three hydrides and three carbonyls), ωB97M-V is off by a mean of 0.25 eV (2.1%), which passes the limit of 3% that was set beforehand, as do its trends."], "members": [{"member": "e⁻ + Ir(allyl)(CO)3 → Ir(CO)3⁺ + allyl + 2 e⁻ (X = allyl, allyl)", "ωB97M-V": 10.44, "PBE0-D3(BJ)": 10.56, "r²SCAN-D4": 10.58, "B2GP-PLYP-D3(BJ)": 10.8}, {"member": "e⁻ + IrH(CO)3 → Ir(CO)3⁺ + H + 2 e⁻ (X = H)", "ωB97M-V": 10.95, "PBE0-D3(BJ)": 11.01, "r²SCAN-D4": 11.2, "B2GP-PLYP-D3(BJ)": 11.05, "CCSD(T)": 11.0}, {"member": "e⁻ + IrMe(CO)3 → Ir(CO)3⁺ + CH3 + 2 e⁻ (X = Me)", "ωB97M-V": 10.4, "PBE0-D3(BJ)": 10.5, "r²SCAN-D4": 10.52, "B2GP-PLYP-D3(BJ)": 10.58, "CCSD(T)": 10.46}, {"member": "e⁻ + Ir(SiH3)(CO)3 → Ir(CO)3⁺ + SiH3 + 2 e⁻ (X = SiH3, silyl)", "ωB97M-V": 10.77, "PBE0-D3(BJ)": 10.85, "r²SCAN-D4": 10.9, "B2GP-PLYP-D3(BJ)": 10.99, "CCSD(T)": 10.79}, {"member": "e⁻ + IrF(CO)3 → Ir(CO)3⁺ + F + 2 e⁻ (X = F)", "ωB97M-V": 12.26, "PBE0-D3(BJ)": 12.3, "r²SCAN-D4": 12.62, "B2GP-PLYP-D3(BJ)": 12.39, "CCSD(T)": 12.33}, {"member": "e⁻ + IrCl(CO)3 → Ir(CO)3⁺ + Cl + 2 e⁻ (X = Cl)", "ωB97M-V": 11.58, "PBE0-D3(BJ)": 11.7, "r²SCAN-D4": 11.87, "B2GP-PLYP-D3(BJ)": 11.73, "CCSD(T)": 11.61}, {"member": "e⁻ + IrBr(CO)3 → Ir(CO)3⁺ + Br + 2 e⁻ (X = Br)", "ωB97M-V": 11.02, "PBE0-D3(BJ)": 11.24, "r²SCAN-D4": 11.41, "B2GP-PLYP-D3(BJ)": 11.29, "CCSD(T)": 11.14}, {"member": "e⁻ + IrI(CO)3 → Ir(CO)3⁺ + I + 2 e⁻ (X = I)", "ωB97M-V": 10.5, "PBE0-D3(BJ)": 10.76, "r²SCAN-D4": 10.87, "B2GP-PLYP-D3(BJ)": 10.84, "CCSD(T)": 10.61}], "agreement": {"margin": 0.05, "all methods": {"on_each_member's_sign": {"agree": 8, "disagree": 0}, "on_each_pair's_order": {"agree": 25, "disagree": 0, "too_close_to_tell": 3}}, "PBE0-D3(BJ) against ωB97M-V": {"on_each_member's_sign": {"agree": 8, "disagree": 0}, "on_each_pair's_order": {"agree": 27, "disagree": 0, "too_close_to_tell": 1}, "mean_difference": 0.125, "mean_absolute_difference_as_percent_of_the_mean_size": 1.1, "mean_absolute_difference_in_changes_between_members_as_percent_of_their_mean_size": 12.1}, "r²SCAN-D4 against ωB97M-V": {"on_each_member's_sign": {"agree": 8, "disagree": 0}, "on_each_pair's_order": {"agree": 26, "disagree": 0, "too_close_to_tell": 2}, "mean_difference": 0.256, "mean_absolute_difference_as_percent_of_the_mean_size": 2.3, "mean_absolute_difference_in_changes_between_members_as_percent_of_their_mean_size": 18.5}, "B2GP-PLYP-D3(BJ) against ωB97M-V": {"on_each_member's_sign": {"agree": 8, "disagree": 0}, "on_each_pair's_order": {"agree": 26, "disagree": 0, "too_close_to_tell": 2}, "mean_difference": 0.219, "mean_absolute_difference_as_percent_of_the_mean_size": 2.0, "mean_absolute_difference_in_changes_between_members_as_percent_of_their_mean_size": 16.0}, "CCSD(T) against ωB97M-V": {"on_each_member's_sign": {"agree": 7, "disagree": 0}, "on_each_pair's_order": {"agree": 21, "disagree": 0}, "mean_difference": 0.0657, "mean_absolute_difference_as_percent_of_the_mean_size": 0.6, "mean_absolute_difference_in_changes_between_members_as_percent_of_their_mean_size": 6.0}}}, {"quantity": "the threshold at 0 K of dissociative attachment, with the electron on what remains, in eV", "methods_and_checks": ["A threshold is the least energy that an electron has to bring for the parts at rest, with no barrier or resonance calculated, and a negative one means that the step gives out energy. Single points in PySCF, in a triple-zeta basis with diffuse functions (quadruple zeta for CCSD(T)), on ωB97X-D3(BJ) structures, with a shared spin–orbit shift and, unless the value is vertical, zero-point energy. A member may never have been made. Each ion has the lowest form that any start reached. Other isomers weren't searched for, and may lie lower. Thresholds of attachment aren't checked against measurements."], "members": [{"member": "e⁻ + Ir(allyl)(CO)3 → Ir(CO)3⁻ + allyl (X = allyl, allyl)", "ωB97M-V": 0.47, "PBE0-D3(BJ)": 0.2, "r²SCAN-D4": -0.09, "B2GP-PLYP-D3(BJ)": 0.28}, {"member": "e⁻ + IrH(CO)3 → Ir(CO)3⁻ + H (X = H)", "ωB97M-V": 0.98, "PBE0-D3(BJ)": 0.66, "r²SCAN-D4": 0.53, "B2GP-PLYP-D3(BJ)": 0.52, "CCSD(T)": 0.79}, {"member": "e⁻ + IrMe(CO)3 → Ir(CO)3⁻ + CH3 (X = Me)", "ωB97M-V": 0.43, "PBE0-D3(BJ)": 0.15, "r²SCAN-D4": -0.15, "B2GP-PLYP-D3(BJ)": 0.05, "CCSD(T)": 0.26}, {"member": "e⁻ + Ir(SiH3)(CO)3 → Ir(CO)3⁻ + SiH3 (X = SiH3, silyl)", "ωB97M-V": 0.8, "PBE0-D3(BJ)": 0.49, "r²SCAN-D4": 0.23, "B2GP-PLYP-D3(BJ)": 0.46, "CCSD(T)": 0.59}, {"member": "e⁻ + IrF(CO)3 → Ir(CO)3⁻ + F (X = F)", "ωB97M-V": 2.29, "PBE0-D3(BJ)": 1.94, "r²SCAN-D4": 1.95, "B2GP-PLYP-D3(BJ)": 1.86, "CCSD(T)": 2.12}, {"member": "e⁻ + IrCl(CO)3 → Ir(CO)3⁻ + Cl (X = Cl)", "ωB97M-V": 1.61, "PBE0-D3(BJ)": 1.34, "r²SCAN-D4": 1.2, "B2GP-PLYP-D3(BJ)": 1.2, "CCSD(T)": 1.41}, {"member": "e⁻ + IrBr(CO)3 → Ir(CO)3⁻ + Br (X = Br)", "ωB97M-V": 1.05, "PBE0-D3(BJ)": 0.89, "r²SCAN-D4": 0.74, "B2GP-PLYP-D3(BJ)": 0.76, "CCSD(T)": 0.93}, {"member": "e⁻ + IrI(CO)3 → Ir(CO)3⁻ + I (X = I)", "ωB97M-V": 0.53, "PBE0-D3(BJ)": 0.41, "r²SCAN-D4": 0.2, "B2GP-PLYP-D3(BJ)": 0.31, "CCSD(T)": 0.41}], "agreement": {"margin": 0.05, "all methods": {"on_each_member's_sign": {"agree": 6, "disagree": 2}, "on_each_pair's_order": {"agree": 25, "disagree": 0, "too_close_to_tell": 3}}, "PBE0-D3(BJ) against ωB97M-V": {"on_each_member's_sign": {"agree": 8, "disagree": 0}, "on_each_pair's_order": {"agree": 27, "disagree": 0, "too_close_to_tell": 1}, "mean_difference": -0.26, "mean_absolute_difference_as_percent_of_the_mean_size": 25.5, "mean_absolute_difference_in_changes_between_members_as_percent_of_their_mean_size": 12.4}, "r²SCAN-D4 against ωB97M-V": {"on_each_member's_sign": {"agree": 6, "disagree": 2}, "on_each_pair's_order": {"agree": 26, "disagree": 0, "too_close_to_tell": 2}, "mean_difference": -0.444, "mean_absolute_difference_as_percent_of_the_mean_size": 43.5, "mean_absolute_difference_in_changes_between_members_as_percent_of_their_mean_size": 18.5}, "B2GP-PLYP-D3(BJ) against ωB97M-V": {"on_each_member's_sign": {"agree": 7, "disagree": 0, "too_close_to_tell": 1}, "on_each_pair's_order": {"agree": 26, "disagree": 0, "too_close_to_tell": 2}, "mean_difference": -0.34, "mean_absolute_difference_as_percent_of_the_mean_size": 33.3, "mean_absolute_difference_in_changes_between_members_as_percent_of_their_mean_size": 16.3}, "CCSD(T) against ωB97M-V": {"on_each_member's_sign": {"agree": 7, "disagree": 0}, "on_each_pair's_order": {"agree": 21, "disagree": 0}, "mean_difference": -0.169, "mean_absolute_difference_as_percent_of_the_mean_size": 15.3, "mean_absolute_difference_in_changes_between_members_as_percent_of_their_mean_size": 5.6}}}]}